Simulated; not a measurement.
{"formula": "UNiAl", "space_group": "P-62m", "property": "relaxed structure and formation energy", "method": {"name": "r²SCAN", "program": "dft", "known_error": "On compounds of Pa to Cm in our tests, with or without rVV10, it missed over 50 measured formation enthalpies by 0.07 to 0.08 eV per atom and 147 volumes by 2.2% on average."}, "notes": ["A learned potential took the relaxation's first steps, and DFT finished it. No distortion of lower symmetry was looked for, except any that an order of spins or orbitals brings, so the crystal may be unstable against one.", "The values with spin–orbit coupling rest on a further run, with no atom moved and the spins started along c. All the others leave it out. With Pa to Cm we haven't tested the coupling's effect on the formation energy against measurement, and it can differ much between functionals and between programs.", "The hull is built from a list of measured and predicted phases of these elements, in the same method. Most of those were relaxed by a learned potential and then loosely by DFT, which in a few left the potential's cell as it was.", "In our tests the cohesive energies of 22 transition metals missed by 0.4 eV per atom on average, and a compound carries its elements' errors in proportion.", "In our tests the cohesive energies of Th to Cm missed by up to 1 eV per atom.", "The states at the Fermi level are averaged over about 0.1 eV.", "A label such as Ni1 counts that element's sites, in the structure's order.", "Our list of phases has no other structure of this formula, so none was compared.", "A partly filled 5f shell has several states in r²SCAN, and a calculation can end in one that is up to 0.1 eV per atom above the lowest, with another gap and another ranking of the magnetic orders. In our tests, r²SCAN's volumes for metals with moments on uranium ran from 4% too small to 7% too large.", "The moments on uranium are the spins alone, without the orbital moment, which opposes the spin and is usually as large or larger. The real moments on uranium, and their order, may be quite different, and in many such metals they vanish.", "Uranium has no stable isotope, so this crystal is radioactive.", "DFT can miss strong correlation in the 5f bands of uranium, so the real states at the Fermi level may be quite different.", "r²SCAN can give a metal moments that are too large, or that the real one lacks, and can choose the wrong order."], "caution": "Some of these results are doubtful; see the notes after them.", "values": {"formation_energy_eV_per_atom": -0.374, "energy_above_hull_meV_per_atom": 77, "cohesive_energy_eV_per_atom": 4.94, "band_gap_eV": 0.0, "states_at_fermi_level_per_eV_per_atom": 0.52, "unenhanced_sommerfeld_coefficient_mJ_per_K2_per_mol_of_atoms": 1.22, "density_g_per_cm3": 10.2, "volume_Å3_per_atom": 17.56, "magnetic_order": "antiferromagnetic", "kind_of_order_is_decided_in_this_method": true, "net_moment_μB_per_formula_unit": 0.0, "formation_energy_with_spin_orbit_eV_per_atom": -0.4, "band_gap_with_spin_orbit_eV": 0.0, "states_at_fermi_level_with_spin_orbit_per_eV_per_atom": 0.71, "dimensions_of_bonding": 3, "is_polar": false, "nearest_neighbours_Å": {"Ni–Al": 2.53, "U–Ni": 2.83}, "neighbours": {"U": "5 Ni (4 at 2.83 and 1 at 2.90 Å), 6 Al (2 at 3.04 and 4 at 3.21 Å) and 4 U at 3.48 Å", "Ni1": "6 Al at 2.53 Å and 3 U at 2.90 Å", "Ni2": "3 Al at 2.67 Å and 6 U at 2.83 Å", "Al": "4 Ni (2 at 2.53 and 2 at 2.67 Å), 2 Al at 2.71 Å and 6 U (2 at 3.04 and 4 at 3.21 Å)"}, "shortest_distances_of_other_pairs_Å": {"Ni–Ni": 3.91}, "lowest_mixture_of_other_formulas": [{"formula": "NiAl", "space_group": "Pm-3m", "share_of_atoms": 0.667, "formation_energy_eV_per_atom": -0.676, "structure_is_from": "the Materials Project"}, {"formula": "U", "share_of_atoms": 0.333}], "energy_above_that_mixture_meV_per_atom": 77}, "measured": ["The measured magnetic order of its U atoms is antiferromagnetic (quoted by Fang et al., arXiv:2403.02295, 2024).", "The measured direction of the moments of its U atoms is along c (quoted by Fang et al., arXiv:2403.02295, 2024).", "The measured Sommerfeld coefficient is 160 mJ/K² per mole of formula units (quoted by Fang et al., arXiv:2403.02295, 2024).", "A real order can be non-collinear, or repeat over a longer distance than any of the few arrangements that are calculated.", "Measured: Sommerfeld coefficient 55.7 mJ/(K²·mol of atoms) (Fe2P type, C/T versus T2).", "Measured: Sommerfeld coefficient 54.7 mJ/(K²·mol of atoms).", "Measured: band gap 0 eV (ZrNiAl type, a metal, no gap)."], "structure": {"cell": {"a": 6.767, "c": 3.985}, "sites": [["U", "3f", 0.4289, 0, 0], ["Ni", "1a", 0, 0, 0], ["Ni", "2d", "1/3", "2/3", 0.5], ["Al", "3g", 0.7688, 0, 0.5]], "relaxed_in": "r²SCAN", "before_relaxation": {"source": "a calculated one from the Materials Project", "space_group": "P-62m", "cell": {"a": 6.605, "c": 4.103}, "sites": [["U", "3f", 0.4286, 0, 0], ["Ni", "1a", 0, 0, 0], ["Ni", "2d", "1/3", "2/3", 0.5], ["Al", "3g", 0.7646, 0, 0.5]]}}, "notes_on_the_results": {"notes": ["The formation energy is relative to α-U, ferromagnetic fcc Ni and fcc Al.", "The relaxed crystal is itself among the listed phases, one from the Materials Project, and the Materials Project or the COD lists a sample in its space group.", "In its magnetic order, a distortion strains the crystal by up to 0.2% and shifts atoms by up to 0.01 Å, which is averaged out in the structure that is given.", "Spin–orbit coupling's change in the states at the Fermi level is so large that it may come from a sharp peak in the density of states, and is then unreliable."]}, "run_times": {"relaxation_and_ground_state": ["r²SCAN single point, 5 runs (9 atoms): from 35 s (360 k-points, light settings) to 3.6 min (360 k-points, spin-polarised, light settings) on 4 vCPUs (AMD EPYC), summing to 10 min.", "r²SCAN single point, 10 runs (spin-polarised): from 33 s (18 atoms, 180 k-points, light settings) to 3.5 min (18 atoms, 512 k-points) on 16 vCPUs (AMD EPYC), summing to 15 min.", "r²SCAN relaxation, 2 runs (spin-polarised, 6 steps): 2.0 min (9 atoms, 324 k-points) and 5.8 min (18 atoms, 144 k-points) on 16 vCPUs (AMD EPYC).", "r²SCAN single point with band energies (18 atoms, 512 k-points, bands at 139 k-points, spin-polarised): 7.3 min on 16 vCPUs (AMD EPYC).", "r²SCAN single point with density of states (18 atoms, 75 k-points, 600-point k-mesh for the density of states, spin-polarised): 2.3 min on 16 vCPUs (AMD EPYC).", "r²SCAN+SOC single point with density of states (18 atoms, 75 k-points, 600-point k-mesh for the density of states): 24 min on 16 vCPUs (AMD EPYC).", "Together these used 16 vCPU-hours."]}}